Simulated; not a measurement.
{"formula": "Rb2NiO2", "space_group": "I4/mmm", "property": "electronic permittivity and Born charges", "method": {"name": "HSE06 perturbation theory, with the ions held, on the structure from r²SCAN+U (U = 2.4 eV on Ni), in its magnetic order and averaged over that order's domains", "program": "dft", "known_error": "In our tests of HSE06 on 15 magnetic insulators, beside four in which it gave no value or didn't finish, the electronic permittivity was typically 6% from the measured one, and no crystal's mean error was much over 10%, except in two compounds of Eu, whose values were 20 and 51% too high."}, "notes": ["The indices and the reflectance, at normal incidence, hold well below the gap and above the vibrations, and the polarisability is by Clausius and Mossotti's relation. A single permittivity is a mean over directions, and the single index and the reflectance follow from the mean electronic permittivity. The principal indices are listed lowest first, and the birefringence is their spread.", "Tensors have x along a and y in the plane of a and b, and a Born tensor is that of the atom at its site's listed position, with a row for each direction of the field.", "The structure's stability wasn't tested in HSE06.", "The remaining notes are on the crystal's structure and ground state.", "In our tests on oxides, the gap in r²SCAN with a U missed measured ones by 0.5 eV on average, and was about as often too wide as too narrow.", "r²SCAN+U can choose the wrong magnetic order, or give one to a crystal that really has none."], "caution": "The crystal's structure or ground state is in some doubt; see the notes after the results.", "values": {"electronic_permittivity": 2.8, "refractive_index": 1.67, "principal_refractive_indices": [1.613, 1.613, 1.785], "birefringence": 0.173, "reflectance_below_the_gap": 0.063, "electronic_polarisability_Å3_per_formula_unit": 10.1, "electronic_permittivity_tensor": [[2.6, 0, 0], [0, 2.6, 0], [0, 0, 3.19]], "born_charges_e": [{"site": "Rb", "mean": 1.24}, {"site": "Ni", "mean": 0.72, "tensor": [[-0.2, 0, 0], [0, -0.2, 0], [0, 0, 2.54]]}, {"site": "O", "mean": -1.6, "tensor": [[-1.14, 0, 0], [0, -1.14, 0], [0, 0, -2.51]]}]}, "structure": {"cell": {"a": 4.142, "c": 13.169}, "sites": [["Rb", "4e", 0, 0, 0.3458], ["Ni", "2a", 0, 0, 0], ["O", "4e", 0, 0, 0.1287]], "relaxed_in": "r²SCAN+U (U = 2.4 eV on Ni)", "starting_structure": "a measured one from the Crystallography Open Database"}, "ground_state": {"method": "r²SCAN+U", "program": "dft", "energy_above_hull_meV_per_atom": 0, "magnetic_order": "antiferromagnetic"}, "notes_on_the_results": {"notes": ["The remaining notes are on the crystal's structure and ground state.", "Learned potentials relaxed some other structures of this formula and put them higher, and DFT didn't calculate them, so one may still be lower.", "The lowest calculated mixture of competing phases rests on the fitted energy of Ni, with which that metal's compounds are usually off by 0.1 eV for each of its atoms, and seldom by over 0.3. Alloys and other metal-rich compounds of Ni are left out in r²SCAN+U, and one of them might lower the mixture."]}, "run_times": {"this_property": ["HSE06 single point (10 atoms, 3×3×3 k-mesh, spin-polarised): 15 s on 16 vCPUs (AMD EPYC).", "HSE06 DFPT permittivity and Born charges with their ground state (10 atoms, 3×3×3 k-mesh, further k-points of its own for the field's response, spin-polarised): 85 s on 32 vCPUs (AMD EPYC).", "Together these used 49 vCPU-minutes."]}}